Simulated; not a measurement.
{"material": "amorphous Si₈₄Mg₁₆ oxide", "family": "silicate glasses and oxynitrides", "design": {"base": "Si", "second": "Mg", "second_percent": 16, "third": null, "third_percent": 0, "fourth": null, "fourth_percent": 0, "nitrogen": 0}, "nominal_atomic_percent": {"Mg": 5.63, "O": 64.79, "Si": 29.58}, "method": "One cell of this glass, which learned potentials quenched from the melt and DFT then relaxed. One cell's values scatter about the glass's. Springs kept the hot anions from pairing. So fast a quench leaves more disorder than a real glass has, and the composition may really crystallise or unmix. VASP then calculated the cells in r²SCAN+rVV10 at one k-point, without spin. A cell counts as relaxed if no force is over 0.15 eV/Å. A learned potential proposes how the ions follow a strain or a field, and directions in which it slides are pinned. That can leave one cell's modulus a fifth too high. The moduli are Voigt's averages, an upper bound. Neighbours are counted within 1.32 times the cation's usual distance to its three nearest anions, and their means are over the cations. The mean bond length averages each kind of bond's median. The formation energy is from the elements' crystals and molecules, whose runs had their own cutoff and k-meshes, with no correction. The electrons' responses are plain r²SCAN's. The spectrum is of independent electrons on a finer mesh, with the empty bands raised by HSE06's shift. Tauc's line is fitted where α is 30,000 to 200,000 per cm, and no gap is given where it ends well below the cells' lowest transitions. The index is at 633 nm, from ε∞ in a finite field, with that spectrum's dispersion.", "check_against_measurements": {"summary": "Against measurements on dense films and bulk glasses of oxides and oxynitrides, this method's mean error, and its root-mean-square error in a change, were: density 1% low and 5% (45 cases); Young's modulus 18% low and 21% (29 cases); index 1% high and 3% (34 cases); dielectric constant κ 3% low and 37% (76 cases); Tauc gap 13% low and 23% (31 cases, and 1 with no value). Over amorphous materials of all sorts, they were 1% high and 2% for 50 bond lengths, and 1% high and 13% for 53 coordination numbers. No formation energy or thermal conductivity was compared.", "properties": {"density": {"bar": "met", "least_change_taken_as_resolved": "12%"}, "Young's modulus": {"bar": "missed, with an error in a change of 21% (23% among films), against a bar of 11% and 64% for predicting no change", "least_change_taken_as_resolved": "26%"}, "refractive index": {"bar": "missed, with an error in a change of 4.1% among films, against a bar of 3.5% and 19% for predicting no change", "least_change_taken_as_resolved": "7%"}, "dielectric constant κ": {"bar": "missed, with an error in a change of 37% (45% among films), against a bar of 15% and 90% for predicting no change", "least_change_taken_as_resolved": "45%"}, "Tauc gap": {"bar": "missed, with an error in a change of 23%, against a bar of 9% and 39% for predicting no change", "least_change_taken_as_resolved": "26%"}, "mean bond length": {"bar": "missed, with an error in a change of 2.7% among films, against a bar of 2% and 22% for predicting no change", "least_change_taken_as_resolved": "4%"}, "mean coordination number": {"bar": "missed, with an error in a change of 13% (15% among films), against a bar of 10% and 69% for predicting no change", "least_change_taken_as_resolved": "17%"}}}, "atoms_in_the_cell": {"Mg": 6, "O": 66, "Si": 30}, "density_g_per_cm3": 2.455, "youngs_modulus_gpa": 86.062, "mean_coordination": 4.222, "mean_bond_length_angstrom": 1.705, "formation_energy_ev_per_atom": -2.961, "static_dielectric_constant": 4.959, "refractive_index": 1.516, "tauc_gap_ev": 6.848, "bulk_modulus_gpa": 45.738, "shear_modulus_gpa": 36.27, "electronic_dielectric_constant": 2.27, "hse06_gap_between_levels_at_gamma_ev": 4.867, "failures": [], "structure_from_the_learned_potential": {"cubic_cell_side_angstrom": 11.166, "positions_angstrom": {"Mg": [[10.711, 7.299, 6.314], [5.917, 4.285, 3.554], [9.135, 10.061, 6.566], [4.373, 8.576, 2.06], [10.849, 7.261, 2.772], [6.042, 10.343, 4.457]], "O": [[8.195, 10.316, 4.834], [7.259, 10.892, 2.598], [0.999, 7.863, 7.412], [10.463, 5.445, 6.104], [1.134, 4.367, 4.443], [8.031, 0.717, 7.307], [6.813, 3.922, 11.083], [7.251, 9.595, 7.781], [5.724, 8.581, 3.434], [2.583, 8.042, 2.834], [7.082, 5.31, 2.102], [7.867, 4.311, 4.016], [6.345, 8.131, 5.85], [5.08, 5.828, 0.549], [8.868, 7.979, 6.786], [9.702, 1.913, 0.66], [7.845, 6.916, 4.064], [4.014, 1.21, 1.475], [0.952, 6.619, 1.429], [5.705, 4.68, 8.853], [9.765, 7.936, 10.76], [0.612, 3.81, 1.158], [5.397, 2.514, 3.296], [7.617, 8.858, 0.893], [4.963, 2.43, 9.981], [3.738, 4.387, 4.791], [7.723, 0.208, 0.059], [6.583, 7.035, 8.154], [7.346, 2.689, 8.837], [10.175, 10.408, 0.193], [9.792, 2.795, 7.945], [10.047, 5.435, 3.479], [0.497, 7.71, 4.474], [7.822, 3.048, 6.226], [0.513, 9.286, 2.063], [2.938, 6.887, 5.114], [7.556, 6.484, 10.968], [5.391, 10.163, 0.938], [5.419, 6.112, 4.407], [0.774, 1.011, 1.362], [2.041, 10.31, 7.948], [4.545, 5.867, 6.901], [2.649, 9.426, 5.037], [3.335, 7.677, 0.576], [9.068, 6.869, 1.893], [2.908, 9.934, 1.34], [2.554, 5.266, 11.02], [10.853, 9.57, 8.968], [10.103, 3.146, 4.788], [9.966, 11.094, 2.887], [5.761, 0.321, 8.745], [10.999, 10.067, 6.462], [3.369, 1.452, 8.137], [2.674, 4.843, 2.41], [5.701, 11.111, 6.134], [3.711, 0.105, 10.32], [9.696, 0.841, 9.441], [0.44, 2.454, 10.16], [2.736, 2.425, 3.433], [2.403, 0.796, 5.868], [1.334, 0.026, 3.627], [4.022, 0.187, 3.859], [8.213, 1.649, 3.965], [1.151, 8.71, 10.94], [0.757, 1.427, 7.82], [4.206, 6.709, 9.397]], "Si": [[3.932, 10.984, 0.698], [6.38, 7.47, 4.392], [2.513, 3.976, 3.774], [6.569, 11.045, 7.428], [1.614, 5.141, 1.194], [7.023, 10.337, 1.089], [2.13, 0.666, 7.449], [2.564, 10.98, 4.624], [9.298, 0.561, 10.976], [0.14, 2.33, 0.599], [2.06, 8.046, 4.405], [7.334, 8.082, 7.168], [4.441, 1.078, 9.256], [6.2, 3.405, 9.676], [8.51, 3.004, 4.761], [8.434, 5.725, 3.108], [8.524, 7.568, 0.519], [0.35, 10.919, 2.394], [8.285, 2.321, 7.596], [10.756, 4.636, 4.819], [6.632, 5.388, 0.539], [4.117, 1.648, 3.037], [10.835, 9.15, 10.494], [3.752, 6.359, 10.904], [5.26, 6.117, 8.318], [0.694, 9.392, 7.643], [8.542, 0.109, 3.612], [4.088, 5.855, 5.386], [10.805, 1.896, 8.848], [1.867, 8.462, 1.255]]}}, "structure_relaxed_by_dft": {"cubic_cell_side_angstrom": 11.14, "positions_angstrom": {"Mg": [[10.692, 7.258, 6.313], [5.897, 4.279, 3.533], [9.124, 10.035, 6.549], [4.351, 8.565, 2.067], [10.814, 7.282, 2.778], [6.013, 10.348, 4.426]], "O": [[8.171, 10.275, 4.823], [7.226, 10.867, 2.591], [1.017, 7.845, 7.384], [10.433, 5.408, 6.108], [1.141, 4.366, 4.432], [8.019, 0.729, 7.276], [6.816, 3.888, 11.097], [7.256, 9.583, 7.756], [5.71, 8.576, 3.429], [2.579, 8.023, 2.85], [7.037, 5.343, 2.111], [7.849, 4.301, 3.988], [6.336, 8.105, 5.851], [5.053, 5.793, 0.534], [8.866, 7.954, 6.78], [9.676, 1.908, 0.667], [7.843, 6.918, 4.058], [3.985, 1.207, 1.452], [0.956, 6.622, 1.442], [5.695, 4.685, 8.895], [9.723, 7.925, 10.704], [0.6, 3.809, 1.173], [5.39, 2.506, 3.275], [7.585, 8.827, 0.9], [4.952, 2.415, 9.981], [3.747, 4.366, 4.78], [7.698, 0.201, 0.048], [6.578, 7.027, 8.159], [7.328, 2.692, 8.818], [10.157, 10.386, 0.186], [9.777, 2.81, 7.925], [10.033, 5.434, 3.473], [0.494, 7.681, 4.486], [7.804, 3.063, 6.209], [0.489, 9.24, 2.066], [2.935, 6.861, 5.133], [7.529, 6.458, 10.927], [5.361, 10.135, 0.934], [5.413, 6.105, 4.393], [0.775, 0.998, 1.359], [2.054, 10.294, 7.92], [4.569, 5.821, 6.892], [2.656, 9.4, 5.048], [3.324, 7.653, 0.587], [9.055, 6.849, 1.874], [2.875, 9.904, 1.34], [2.528, 5.254, 10.979], [10.84, 9.562, 8.932], [10.084, 3.13, 4.754], [9.931, 11.067, 2.866], [5.758, 0.322, 8.727], [10.993, 10.055, 6.428], [3.377, 1.466, 8.108], [2.684, 4.836, 2.4], [5.678, 11.089, 6.114], [3.687, 0.087, 10.279], [9.667, 0.854, 9.413], [0.441, 2.449, 10.146], [2.722, 2.414, 3.418], [2.405, 0.808, 5.84], [1.327, 0.006, 3.619], [4.017, 0.175, 3.832], [8.178, 1.637, 3.961], [1.14, 8.676, 10.916], [0.763, 1.432, 7.802], [4.182, 6.718, 9.365]], "Si": [[3.896, 10.947, 0.686], [6.374, 7.464, 4.383], [2.516, 3.966, 3.763], [6.56, 11.028, 7.402], [1.61, 5.135, 1.192], [6.99, 10.309, 1.08], [2.137, 0.677, 7.422], [2.563, 10.948, 4.609], [9.271, 0.561, 10.947], [0.141, 2.326, 0.611], [2.057, 8.02, 4.422], [7.33, 8.06, 7.162], [4.432, 1.073, 9.238], [6.192, 3.389, 9.686], [8.489, 2.998, 4.741], [8.418, 5.72, 3.097], [8.494, 7.546, 0.502], [0.342, 10.877, 2.384], [8.268, 2.331, 7.577], [10.734, 4.625, 4.806], [6.607, 5.37, 0.541], [4.105, 1.643, 3.012], [10.809, 9.126, 10.456], [3.73, 6.345, 10.87], [5.257, 6.107, 8.316], [0.71, 9.374, 7.612], [8.514, 0.1, 3.602], [4.093, 5.835, 5.382], [10.787, 1.904, 8.826], [1.85, 8.411, 1.261]]}}, "run_times": ["melt and quench on the learned potential PET-MAD-S 1.6 (with VASP's single points, to correct its pressure), 4 runs (99 to 102 atoms): 4,656 to 7,473 s each on 4 vCPUs (AMD EPYC).", "r²SCAN+rVV10 relaxation in VASP, 6 runs (99 to 102 atoms): 273 to 604 s each on 16 vCPUs (AMD EPYC, Intel Xeon).", "r²SCAN response to a field in VASP, 4 runs (99 to 102 atoms): 1,026 to 1,936 s each on 16 vCPUs (AMD EPYC).", "r²SCAN+rVV10 force constants in VASP, 4 runs (99 to 102 atoms): 601 to 747 s each on 16 vCPUs (AMD EPYC, Intel Xeon).", "r²SCAN+rVV10 elastic constants in VASP, 6 runs (99 to 102 atoms): 691 to 1,237 s each on 16 vCPUs (AMD EPYC, Intel Xeon).", "HSE06 levels in VASP, 4 runs (99 to 102 atoms): 133 to 196 s each on 16 vCPUs (AMD EPYC, Intel Xeon).", "r²SCAN optical spectrum in VASP, 4 runs (99 to 102 atoms): 618 to 962 s each on 16 vCPUs (AMD EPYC).", "melt and quench on the learned potential PET-MAD-S 1.6, 2 runs (100 atoms): 2,757 to 2,894 s each on 4 vCPUs (Intel Xeon).", "r²SCAN response to a field in VASP (again, by damped steps, as the Born charges had missed their sum rule), 2 runs (99 to 102 atoms): 1,945 to 2,144 s each on 16 vCPUs (AMD EPYC)."]}